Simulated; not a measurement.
{"formula": "Am6Mg7H26", "space_group": "C2/m", "property": "magnetic ordering temperature, exchange couplings and magnons", "method": {"name": "r²SCAN fit to collinear orders' energies, with a classical Monte Carlo", "program": "The DFT code and UppASD 6.0.2", "known_error": "Our tests had too few crystals with such spins to give its error."}, "notes": ["The couplings are from the energies of collinear orders, with the relaxed crystal held. 25 runs were made, in cells of up to 78 atoms. The k-meshes have 24 to 60 points.", "The Curie–Weiss temperature is much rougher than an ordering temperature, and can have the wrong sign where couplings compete.", "With the same couplings, quantum spins S would have mean-field and Curie–Weiss temperatures (S + 1)/S times as large as these classical ones.", "An element's sites are numbered as they come in the structure.", "The remaining notes are on the crystal's structure and ground state.", "Nearly all the compounds of Am from which the hull is built are copies of like elements' compounds, so a missing competing phase is likelier than usual.", "A partly filled 5f shell has several states in r²SCAN, and a calculation can end in one that is up to 0.1 eV per atom above the lowest, with another gap and another ranking of the magnetic orders. In our tests against measurement, r²SCAN bound trivalent americium too weakly, by about 0.8 eV for each Am atom, and tetravalent by 0.4. So it can make americium divalent where it really isn't.", "The ground state's moments on americium are the spins alone, without the orbital moments that spin–orbit coupling brings. In trivalent americium, the usual kind, the orbital moment cancels the spin, so americium may really have no moment.", "r²SCAN puts the filled 5f levels of americium too high and the empty ones too low, so the real gap may be much wider than r²SCAN's.", "The ground state's two gaps alone don't show whether spin–orbit coupling has inverted the bands.", "With spin–orbit coupling a gap in r²SCAN is usually too narrow, unless the bands are inverted, so it needn't be nearer the real one than the gap without.", "r²SCAN can choose the wrong magnetic order, or give one to a crystal that really has none."], "values": {"curie_temperature_K": null}, "structure": {"cell": {"a": 17.626, "b": 5.49, "c": 11.298, "beta": 127.67}, "sites": [["Am", "4i", 0.1433, 0, 0.4062], ["Am", "4i", 0.1622, 0, 0.9132], ["Am", "4i", 0.3454, 0, 0.8427], ["Mg", "2a", 0, 0, 0], ["Mg", "4h", 0, 0.2434, 0.5], ["Mg", "4i", 0.2808, 0, 0.2969], ["Mg", "4i", 0.4794, 0, 0.2099], ["H", "4i", 0.0949, 0, 0.5675], ["H", "4i", 0.1295, 0, 0.1818], ["H", "4i", 0.339, 0, 0.0627], ["H", "4i", 0.3872, 0, 0.6804], ["H", "4i", 0.4132, 0, 0.4316], ["H", "8j", 0.018, 0.2209, 0.6883], ["H", "8j", 0.0459, 0.2514, 0.9385], ["H", "8j", 0.2466, 0.2521, 0.6138], ["H", "8j", 0.2547, 0.2384, 0.1506]], "relaxed_in": "r²SCAN", "starting_structure": "a guess, made by putting other elements into another crystal's structure, with its cell estimated from like compounds, by learned potentials and a fit to DFT's volumes"}, "ground_state": {"method": "r²SCAN", "program": "dft", "energy_above_hull_meV_per_atom": 19, "magnetic_order": "ferromagnetic"}, "notes_on_the_results": {"notes": ["Because of the f moments of Am, none of the figures below is given as a value.", "They are fitted to E = −Σ J e·e over pairs of unit vectors, so a positive J favours parallel spins. There are 16 couplings, out to 6.6 Å, which take in those of longer bonds. Of the couplings, 2 are too small to tell from none, and taken as none. The fit misses the energies by 0.35 meV per spin, where those energies span 45 meV per spin. The spins are Am1 7.0, Am2 7.0 and Am3 7.0 μB, by the orders' net moments. Spin–orbit coupling is left out, and the functional describes the f moments of Am badly, so what follows may be far from the truth.", "The chief couplings in meV, each with the first atom's number of such neighbours: Am2–Am2 +14.8 (2 at 3.68 Å), +4.2 (2 at 5.49 Å); Am2–Am3 +11.1 (1 at 3.77 Å), +8.1 (2 at 3.95 Å), +3.5 (2 at 5.82 Å); Am1–Am3 +6.4 (1 at 3.94 Å), +8.3 (2 at 4.02 Å), +3.8 (2 at 5.90 Å); Am1–Am1 +3.4 (2 at 4.05 Å), +2.1 (2 at 5.49 Å); Am1–Am2 +5.7 (1 at 4.27 Å), +3.5 (1 at 5.78 Å); Am3–Am3 +3.5 (1 at 4.32 Å), +2.3 (2 at 5.49 Å).", "All of one atom's couplings add up to: Am1 +50.7, Am2 +81.5, Am3 +72.8 meV.", "In the model this order is stable against every small turn, so no spiral, canting or other order lies lower.", "In a classical Monte Carlo (UppASD) it orders at 196 K, against 275 K in mean field. The Curie–Weiss temperature is +264 K for these classical spins.", "Magnons, by UppASD's linear spin-wave theory without anisotropy: their band is 30 meV wide, and the stiffness D of ħω = Dq² is 58 meV Å², the geometric mean of three principal values that run from 43 to 72. That is an exchange stiffness A of 2.2 pJ/m."]}, "run_times": {"this_property": ["r²SCAN single point, 25 runs (spin-polarised): from 29 s (39 atoms, 60 k-points) to 9.2 min (78 atoms, 36 k-points) on 16 vCPUs, summing to 52 min.", "UppASD, classical Heisenberg Monte Carlo temperature scan with the model's ground state and spin waves (6 spins and 35 couplings per cell, supercells of some thousands of spins): 14 s on 16 vCPUs (Intel Xeon).", "Together these used 14 vCPU-hours."]}}